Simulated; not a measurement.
{"formula": "Fe2Co4AlSi", "space_group": "R-3m", "property": "relaxed structure and formation energy", "method": {"name": "r²SCAN", "program": "dft", "known_error": "On magnetic metals in our tests, it missed measured formation enthalpies by 0.08 eV per atom and volumes by 2% on average. Its competing phases and elements may have used one too. Put on one zero, their energies agreed within 0.13 meV per atom in nine of ten, but about one magnetic run in fifty ended in another state."}, "notes": ["A learned potential took the relaxation's first steps, and DFT finished it. No distortion of lower symmetry was looked for, except any that an order of spins or orbitals brings, so the crystal may be unstable against one.", "The hull is built from a list of measured and predicted phases of these elements, in the same method. Most of those were relaxed by a learned potential and then loosely by DFT, which in a few left the potential's cell as it was.", "In our tests the cohesive energies of 22 transition metals missed by 0.4 eV per atom on average, and a compound carries its elements' errors in proportion.", "The states at the Fermi level are averaged over about 0.1 eV.", "A label such as Co1 counts that element's sites, in the structure's order.", "Our list of phases has no other structure of this formula, so none was compared.", "r²SCAN puts the magnetic metals Cr, Fe and Co too low in energy beside many of their compounds, so one that has been made can seem unstable, most of all where that element is among its competing phases. In our tests, the formation energies of CoSb, Co₂P, Zr₂Co, HfCo₂, FeGe, FeSi and Cr₃Si lay about 0.1 to 0.2 eV per atom above measured ones, but those of Pt's alloys with Cr or Fe (CrPt₃, FePt, FePt₃ and Fe₃Pt) lay about as far below.", "r²SCAN can give a metal moments that are too large, or that the real one lacks, and can choose the wrong order."], "structure": {"cell": {"a": 3.979, "c": 19.494}, "sites": [["Fe", "6c", 0, 0, 0.2507], ["Co", "6c", 0, 0, 0.1273], ["Co", "6c", 0, 0, 0.3775], ["Al", "3a", 0, 0, 0], ["Si", "3b", 0, 0, 0.5]], "relaxed_in": "r²SCAN", "before_relaxation": {"source": "a guess, made by putting other elements into another crystal's structure, and relaxing or resizing it with learned potentials", "space_group": "R-3m", "cell": {"a": 3.976, "c": 19.48}, "sites": [["Fe", "6c", 0, 0, 0.2508], ["Co", "6c", 0, 0, 0.1271], ["Co", "6c", 0, 0, 0.3774], ["Al", "3a", 0, 0, 0], ["Si", "3b", 0, 0, 0.5]]}}, "values": {"formation_energy_eV_per_atom": -0.427, "energy_above_hull_meV_per_atom": 0, "cohesive_energy_eV_per_atom": 4.99, "band_gap_eV": 0.0, "states_at_fermi_level_per_eV_per_atom": 0.16, "unenhanced_sommerfeld_coefficient_mJ_per_K2_per_mol_of_atoms": 0.37, "density_g_per_cm3": 7.5, "volume_Å3_per_atom": 11.14, "magnetic_order": "ferromagnetic", "kind_of_order_is_decided_in_this_method": true, "net_moment_μB_per_formula_unit": 11.0, "dimensions_of_bonding": 3, "is_polar": false, "nearest_neighbours_Å": {"Co–Si": 2.39, "Fe–Co": 2.41, "Co–Al": 2.45}, "neighbours": {"Fe": "8 Co at 2.41 to 2.47 Å, 3 Al at 2.81 Å and 3 Si at 2.82 Å", "Co1": "4 Fe (1 at 2.41 and 3 at 2.46 Å), 3 Si at 2.42 Å, 1 Al at 2.48 Å and 6 Co (3 at 2.76 and 3 at 2.81 Å)", "Co2": "1 Si at 2.39 Å, 4 Fe (3 at 2.42 and 1 at 2.47 Å), 3 Al at 2.45 Å and 6 Co (3 at 2.81 and 3 at 2.87 Å)", "Al": "8 Co (6 at 2.45 and 2 at 2.48 Å) and 6 Fe at 2.81 Å", "Si": "8 Co (2 at 2.39 and 6 at 2.42 Å) and 6 Fe at 2.82 Å"}, "shortest_distances_of_other_pairs_Å": {"Fe–Fe": 3.96, "Al–Si": 3.98, "Al–Al": 3.98, "Si–Si": 3.98}, "lowest_mixture_of_other_formulas": [{"formula": "Fe4Co8AlSi3", "space_group": "R-3m", "share_of_atoms": 0.5, "formation_energy_eV_per_atom": -0.425, "structure_is_by_analogy": true}, {"formula": "Fe4Co8Al3Si", "space_group": "R-3m", "share_of_atoms": 0.5, "formation_energy_eV_per_atom": -0.412, "structure_is_by_analogy": true}], "energy_above_that_mixture_meV_per_atom": -8}, "measured": ["Measured on Co2FeAl0.5Si0.5 (alloy, Heusler, Fm-3m): saturation moment per atom 1.38 μB (epitaxial film, SQUID magnetometry)."], "notes_on_the_results": {"notes": ["The formation energy is relative to ferromagnetic bcc Fe, ferromagnetic fcc Co (lower in r²SCAN than its usual form), fcc Al and diamond Si.", "The relaxed crystal is itself among the listed phases, one built by analogy with a form of Fe₂Co₄GaSi."]}, "run_times": {"relaxation_and_ground_state": ["The learned potential PET-OMat, first guess at the structure, which DFT may not use (8 atoms): 7 s on 4 vCPUs (AMD EPYC).", "r²SCAN single point, 5 runs (8 atoms): from 10 s (108 k-points, spin-polarised) to 18 s (500 k-points, spin-polarised, light settings) on 4 vCPUs (AMD EPYC), summing to 65 s.", "r²SCAN single point, 16 runs (spin-polarised): from 5 s (16 atoms, 256 k-points, light settings) to 25 s (32 atoms, 128 k-points, light settings) on 16 vCPUs (AMD EPYC), summing to 3.6 min.", "r²SCAN relaxation, 5 runs (spin-polarised): from 13 s (8 atoms, 500 k-points, 5 steps) to 27 s (16 atoms, 240 k-points, 7 steps) on 16 vCPUs (AMD EPYC), summing to 86 s.", "r²SCAN single point, 6 runs (8 atoms, 500 k-points, spin-polarised, light settings): 2.1 to 3.2 min each on 4 vCPUs (AMD EPYC), summing to 16 min.", "r²SCAN single point, 13 runs (16 atoms, spin-polarised, light settings): from 24 s to 4.9 min (both of those: 256 k-points) on 16 vCPUs (AMD EPYC), summing to 43 min.", "r²SCAN single point with band energies, 2 runs (8 atoms, 1,323 k-points, spin-polarised): 14 s (bands at 9 k-points) and 18 s (bands at 266 k-points) on 16 vCPUs (AMD EPYC).", "Together these used 14 vCPU-hours."]}}